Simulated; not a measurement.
{"material": "amorphous Mg₀.₆Si₀.₄O₁.₂N₀.₁₃ on 4H-SiC", "family": "amorphous insulators on GaN and silicon carbide", "design": {"channel": "4H-SiC", "host": "Mg", "guest": "Si", "share": 0.4, "nitrogen": 0.1}, "what": "one periodic stack of amorphous Mg₀.₆Si₀.₄O₁.₂N₀.₁₃ and 4H-SiC(0001), with two interfaces", "formula": "Mg30C120H24N8O70Si140", "method": "Quenched from the melt with the learned potential PET-MAD, and partly relaxed in r²SCAN with the channel's inner planes held. The barriers use this stack's line-up, HSE06 edges for the channel, and dielectric-dependent PBE0 edges for the vibrating glass. The channel is two mirrored halves, whose backs are capped with hydrogen and face each other across a gap.", "check_against_measurements": {"summary": "Barriers for holes were compared with 18 photoemission values from three groups, mostly of simple oxides on GaN. A change of insulator within one group's values was 0.63 eV off, against 1.03 eV for predicting no change, but among the metal oxides alone it was hardly better than predicting no change. Barriers for electrons failed the same check (1.6 eV off, no better than no change), and oxynitrides, the interface's own dipole and the other properties are unchecked.", "properties": {"barrier for holes": {"bar": "missed, with an error in a change of 0.63 eV, where 0.5 was allowed and predicting no change gives 1.03", "least_change_taken_as_resolved": "0.65 eV"}}, "failed": {"barrier for electrons": "an error in a change of 1.63 eV, against a bar of 0.50 and 1.60 for predicting no change"}}, "known_limit": "Against 12 measured cases on GaN and SiC, ten of this method's conduction edges were within about 0.8 eV, as often high as low. MgO's was about 3 eV too low, and that of an oxide of Al and Ti 1.5 eV too high. So a change in the barrier for electrons between insulators was no better than predicting none.", "caveats": ["By our own rule, a cell is partly crystallised if its cations' strongest Bragg peak is over half a perfect crystal's. Glassy ones have 0.15 to 0.4 of it, and some lie between.", "The hybrid's gaps of these glasses can miss those of real films by about 2 eV either way. Silica's is 9.9 eV against a measured 8.9 (Afanas'ev and Stesmans, 2000), and MgO's barriers on GaN are 2.3 eV for holes and 0.1 for electrons, against a measured 1.2 and 2.8 (Supardan and colleagues, 2019)."], "why_null": "On GaN, this method put the conduction edge about 3 eV too low for MgO, and 1.5 eV too high for an oxide of Al and Ti, so it gives no barrier for electrons for insulators like those.", "quench_ps": 13.8, "partly_crystallised": false, "strongest_bragg_peak_of_the_cations": 0.23, "barriers_ev": {"electrons": null, "holes": 0.302}, "r2scan_gap_at_one_k_point_ev": 0.297, "largest_force_left_ev_angstrom": 0.071, "structure_from_learned_potential": {"lattice_angstrom": [[9.228, 5.328, 0.0], [-9.228, 5.328, 0.0], [0.0, 0.0, 45.292]], "sites_fractional": [["Si", 0.0, 0.5061, 0.6037], ["Si", 0.1619, 0.8329, 0.6049], ["Si", 0.9899, 0.0016, 0.6037], ["Si", 0.1705, 0.3417, 0.6046], ["Si", 0.3343, 0.676, 0.6061], ["Si", 0.3282, 0.1642, 0.6065], ["Si", 0.4931, 0.4973, 0.6054], ["Si", 0.6675, 0.8438, 0.6062], ["Si", 0.4992, 0.0063, 0.6077], ["Si", 0.6649, 0.3375, 0.6058], ["Si", 0.832, 0.6682, 0.6041], ["Si", 0.8312, 0.1719, 0.6022], ["C", 0.1666, 0.6705, 0.5906], ["C", 0.3303, 0.9994, 0.5924], ["C", 0.1631, 0.1689, 0.5921], ["C", 0.3346, 0.507, 0.5912], ["C", 0.5013, 0.8406, 0.5923], ["C", 0.4958, 0.3332, 0.5919], ["C", 0.6633, 0.6691, 0.594], ["C", 0.829, 0.0035, 0.5894], ["C", 0.6634, 0.1712, 0.5912], ["C", 0.8312, 0.5024, 0.5905], ["C", 0.9968, 0.8363, 0.5913], ["C", 0.0019, 0.3391, 0.5916], ["Si", 0.1671, 0.6677, 0.5492], ["Si", 0.333, 0.9996, 0.55], ["Si", 0.1663, 0.1671, 0.5497], ["Si", 0.3338, 0.5014, 0.5494], ["Si", 0.5004, 0.8351, 0.5501], ["Si", 0.499, 0.333, 0.5498], ["Si", 0.6657, 0.667, 0.55], ["Si", 0.8321, 0.0001, 0.5485], ["Si", 0.6652, 0.1669, 0.5495], ["Si", 0.8328, 0.5002, 0.5491], ["Si", 0.9998, 0.8337, 0.5492], ["Si", 0.0008, 0.3346, 0.5492], ["C", 0.1667, 0.5, 0.5357], ["C", 0.3333, 0.8333, 0.5357], ["C", 0.1667, 1.0, 0.5357], ["C", 0.3333, 0.3333, 0.5357], ["C", 0.5, 0.6667, 0.5357], ["C", 0.5, 0.1667, 0.5357], ["C", 0.6667, 0.5, 0.5357], ["C", 0.8333, 0.8333, 0.5357], ["C", 0.6667, 1.0, 0.5357], ["C", 0.8333, 0.3333, 0.5357], ["C", 0.0, 0.6667, 0.5357], ["C", 0.0, 0.1667, 0.5357], ["Si", 0.1667, 0.5, 0.4939], ["Si", 0.3333, 0.8333, 0.4939], ["Si", 0.1667, 1.0, 0.4939], ["Si", 0.3333, 0.3333, 0.4939], ["Si", 0.5, 0.6667, 0.4939], ["Si", 0.5, 0.1667, 0.4939], ["Si", 0.6667, 0.5, 0.4939], ["Si", 0.8333, 0.8333, 0.4939], ["Si", 0.6667, 1.0, 0.4939], ["Si", 0.8333, 0.3333, 0.4939], ["Si", 0.0, 0.6667, 0.4939], ["Si", 0.0, 0.1667, 0.4939], ["C", 0.1667, 0.6667, 0.4799], ["C", 0.3333, 0.0, 0.4799], ["C", 0.1667, 0.1667, 0.4799], ["C", 0.3333, 0.5, 0.4799], ["C", 0.5, 0.8333, 0.4799], ["C", 0.5, 0.3333, 0.4799], ["C", 0.6667, 0.6667, 0.4799], ["C", 0.8333, 0.0, 0.4799], ["C", 0.6667, 0.1667, 0.4799], ["C", 0.8333, 0.5, 0.4799], ["C", 0.0, 0.8333, 0.4799], ["C", 0.0, 0.3333, 0.4799], ["Si", 0.1667, 0.6667, 0.4383], ["Si", 0.3333, 0.0, 0.4383], ["Si", 0.1667, 0.1667, 0.4383], ["Si", 0.3333, 0.5, 0.4383], ["Si", 0.5, 0.8333, 0.4383], ["Si", 0.5, 0.3333, 0.4383], ["Si", 0.6667, 0.6667, 0.4383], ["Si", 0.8333, 0.0, 0.4383], ["Si", 0.6667, 0.1667, 0.4383], ["Si", 0.8333, 0.5, 0.4383], ["Si", 0.0, 0.8333, 0.4383], ["Si", 0.0, 0.3333, 0.4383], ["C", 1.0, 0.5, 0.4245], ["C", 0.1667, 0.8333, 0.4245], ["C", 0.0, 0.0, 0.4245], ["C", 0.1667, 0.3333, 0.4245], ["C", 0.3333, 0.6667, 0.4245], ["C", 0.3333, 0.1667, 0.4245], ["C", 0.5, 0.5, 0.4245], ["C", 0.6667, 0.8333, 0.4245], ["C", 0.5, 1.0, 0.4245], ["C", 0.6667, 0.3333, 0.4245], ["C", 0.8333, 0.6667, 0.4245], ["C", 0.8333, 0.1667, 0.4245], ["Si", 1.0, 0.5, 0.3827], ["Si", 0.1667, 0.8333, 0.3827], ["Si", 0.0, 0.0, 0.3827], ["Si", 0.1667, 0.3333, 0.3827], ["Si", 0.3333, 0.6667, 0.3827], ["Si", 0.3333, 0.1667, 0.3827], ["Si", 0.5, 0.5, 0.3827], ["Si", 0.6667, 0.8333, 0.3827], ["Si", 0.5, 1.0, 0.3827], ["Si", 0.6667, 0.3333, 0.3827], ["Si", 0.8333, 0.6667, 0.3827], ["Si", 0.8333, 0.1667, 0.3827], ["C", 0.1667, 0.6667, 0.3688], ["C", 0.3333, 0.0, 0.3688], ["C", 0.1667, 0.1667, 0.3688], ["C", 0.3333, 0.5, 0.3688], ["C", 0.5, 0.8333, 0.3688], ["C", 0.5, 0.3333, 0.3688], ["C", 0.6667, 0.6667, 0.3688], ["C", 0.8333, 0.0, 0.3688], ["C", 0.6667, 0.1667, 0.3688], ["C", 0.8333, 0.5, 0.3688], ["C", 0.0, 0.8333, 0.3688], ["C", 0.0, 0.3333, 0.3688], ["H", 0.1667, 0.6667, 0.3451], ["H", 0.3333, 0.0, 0.3451], ["H", 0.1667, 0.1667, 0.3451], ["H", 0.3333, 0.5, 0.3451], ["H", 0.5, 0.8333, 0.3451], ["H", 0.5, 0.3333, 0.3451], ["H", 0.6667, 0.6667, 0.3451], ["H", 0.8333, 0.0, 0.3451], ["H", 0.6667, 0.1667, 0.3451], ["H", 0.8333, 0.5, 0.3451], ["H", 0.0, 0.8333, 0.3451], ["H", 0.0, 0.3333, 0.3451], ["Si", 0.0042, 0.5027, 0.0008], ["Si", 0.1669, 0.8347, 0.9991], ["Si", 0.999, 0.0015, 0.0074], ["Si", 0.1669, 0.3386, 0.9991], ["Si", 0.3333, 0.6679, 0.0012], ["Si", 0.339, 0.1707, 0.0008], ["Si", 0.5045, 0.5014, 0.0024], ["Si", 0.6643, 0.8276, 0.0002], ["Si", 0.5028, 0.9988, 0.9991], ["Si", 0.6672, 0.3338, 0.0004], ["Si", 0.8331, 0.6676, 0.0014], ["Si", 0.8339, 0.1763, 0.9964], ["C", 0.1678, 0.6702, 0.0146], ["C", 0.3345, 0.0001, 0.0132], ["C", 0.1673, 0.1698, 0.0127], ["C", 0.3356, 0.5001, 0.0138], ["C", 0.5015, 0.8326, 0.0138], ["C", 0.5033, 0.3359, 0.0154], ["C", 0.6682, 0.667, 0.0157], ["C", 0.831, 0.0025, 0.0114], ["C", 0.6669, 0.1676, 0.0133], ["C", 0.8357, 0.5011, 0.0132], ["C", 0.0004, 0.8346, 0.0142], ["C", 0.0013, 0.3345, 0.0139], ["Si", 0.1671, 0.6676, 0.0559], ["Si", 0.3342, 0.9998, 0.0552], ["Si", 0.1671, 0.168, 0.0561], ["Si", 0.3335, 0.5, 0.0558], ["Si", 0.4999, 0.8331, 0.0556], ["Si", 0.501, 0.3336, 0.0564], ["Si", 0.6663, 0.6663, 0.0566], ["Si", 0.8322, 0.0009, 0.0556], ["Si", 0.6667, 0.1671, 0.0552], ["Si", 0.8335, 0.4996, 0.0556], ["Si", 0.0003, 0.833, 0.0565], ["Si", 0.9999, 0.3335, 0.0554], ["C", 0.1667, 0.5, 0.0694], ["C", 0.3333, 0.8333, 0.0694], ["C", 0.1667, 1.0, 0.0694], ["C", 0.3333, 0.3333, 0.0694], ["C", 0.5, 0.6667, 0.0694], ["C", 0.5, 0.1667, 0.0694], ["C", 0.6667, 0.5, 0.0694], ["C", 0.8333, 0.8333, 0.0694], ["C", 0.6667, 1.0, 0.0694], ["C", 0.8333, 0.3333, 0.0694], ["C", 0.0, 0.6667, 0.0694], ["C", 0.0, 0.1667, 0.0694], ["Si", 0.1667, 0.5, 0.1112], ["Si", 0.3333, 0.8333, 0.1112], ["Si", 0.1667, 1.0, 0.1112], ["Si", 0.3333, 0.3333, 0.1112], ["Si", 0.5, 0.6667, 0.1112], ["Si", 0.5, 0.1667, 0.1112], ["Si", 0.6667, 0.5, 0.1112], ["Si", 0.8333, 0.8333, 0.1112], ["Si", 0.6667, 1.0, 0.1112], ["Si", 0.8333, 0.3333, 0.1112], ["Si", 0.0, 0.6667, 0.1112], ["Si", 0.0, 0.1667, 0.1112], ["C", 0.1667, 0.6667, 0.1251], ["C", 0.3333, 0.0, 0.1251], ["C", 0.1667, 0.1667, 0.1251], ["C", 0.3333, 0.5, 0.1251], ["C", 0.5, 0.8333, 0.1251], ["C", 0.5, 0.3333, 0.1251], ["C", 0.6667, 0.6667, 0.1251], ["C", 0.8333, 0.0, 0.1251], ["C", 0.6667, 0.1667, 0.1251], ["C", 0.8333, 0.5, 0.1251], ["C", 0.0, 0.8333, 0.1251], ["C", 0.0, 0.3333, 0.1251], ["Si", 0.1667, 0.6667, 0.1668], ["Si", 0.3333, 0.0, 0.1668], ["Si", 0.1667, 0.1667, 0.1668], ["Si", 0.3333, 0.5, 0.1668], ["Si", 0.5, 0.8333, 0.1668], ["Si", 0.5, 0.3333, 0.1668], ["Si", 0.6667, 0.6667, 0.1668], ["Si", 0.8333, 0.0, 0.1668], ["Si", 0.6667, 0.1667, 0.1668], ["Si", 0.8333, 0.5, 0.1668], ["Si", 0.0, 0.8333, 0.1668], ["Si", 0.0, 0.3333, 0.1668], ["C", 1.0, 0.5, 0.1806], ["C", 0.1667, 0.8333, 0.1806], ["C", 0.0, 0.0, 0.1806], ["C", 0.1667, 0.3333, 0.1806], ["C", 0.3333, 0.6667, 0.1806], ["C", 0.3333, 0.1667, 0.1806], ["C", 0.5, 0.5, 0.1806], ["C", 0.6667, 0.8333, 0.1806], ["C", 0.5, 1.0, 0.1806], ["C", 0.6667, 0.3333, 0.1806], ["C", 0.8333, 0.6667, 0.1806], ["C", 0.8333, 0.1667, 0.1806], ["Si", 1.0, 0.5, 0.2224], ["Si", 0.1667, 0.8333, 0.2224], ["Si", 0.0, 0.0, 0.2224], ["Si", 0.1667, 0.3333, 0.2224], ["Si", 0.3333, 0.6667, 0.2224], ["Si", 0.3333, 0.1667, 0.2224], ["Si", 0.5, 0.5, 0.2224], ["Si", 0.6667, 0.8333, 0.2224], ["Si", 0.5, 1.0, 0.2224], ["Si", 0.6667, 0.3333, 0.2224], ["Si", 0.8333, 0.6667, 0.2224], ["Si", 0.8333, 0.1667, 0.2224], ["C", 0.1667, 0.6667, 0.2363], ["C", 0.3333, 0.0, 0.2363], ["C", 0.1667, 0.1667, 0.2363], ["C", 0.3333, 0.5, 0.2363], ["C", 0.5, 0.8333, 0.2363], ["C", 0.5, 0.3333, 0.2363], ["C", 0.6667, 0.6667, 0.2363], ["C", 0.8333, 0.0, 0.2363], ["C", 0.6667, 0.1667, 0.2363], ["C", 0.8333, 0.5, 0.2363], ["C", 0.0, 0.8333, 0.2363], ["C", 0.0, 0.3333, 0.2363], ["H", 0.1667, 0.6667, 0.2599], ["H", 0.3333, 0.0, 0.2599], ["H", 0.1667, 0.1667, 0.2599], ["H", 0.3333, 0.5, 0.2599], ["H", 0.5, 0.8333, 0.2599], ["H", 0.5, 0.3333, 0.2599], ["H", 0.6667, 0.6667, 0.2599], ["H", 0.8333, 0.0, 0.2599], ["H", 0.6667, 0.1667, 0.2599], ["H", 0.8333, 0.5, 0.2599], ["H", 0.0, 0.8333, 0.2599], ["H", 0.0, 0.3333, 0.2599], ["N", 0.0816, 0.4437, 0.6979], ["Mg", 0.2518, 0.9907, 0.7733], ["N", 0.0254, 0.3845, 0.7934], ["O", 0.3721, 0.7714, 0.8657], ["N", 0.9029, 0.9084, 0.7368], ["N", 0.3532, 0.195, 0.9643], ["O", 0.6833, 0.5328, 0.8604], ["Mg", 0.5694, 0.0131, 0.7763], ["Si", 0.5006, 0.9684, 0.9275], ["O", 0.1688, 0.5569, 0.9169], ["Mg", 0.4344, 0.1515, 0.8923], ["O", 0.6545, 0.8262, 0.8645], ["Mg", 0.6968, 0.9121, 0.8252], ["O", 0.9842, 0.1465, 0.6783], ["Si", 0.6233, 0.337, 0.7177], ["O", 0.2995, 0.5199, 0.8174], ["Si", 0.1423, 0.5126, 0.8167], ["O", 0.8516, 0.3868, 0.8913], ["Mg", 0.7829, 0.1448, 0.7272], ["Mg", 0.3025, 0.1716, 0.7171], ["Si", 0.9154, 0.747, 0.8089], ["O", 0.0699, 0.4809, 0.8502], ["Si", 0.0741, 0.2839, 0.7007], ["Mg", 0.2381, 0.559, 0.8759], ["N", 0.9793, 0.6404, 0.6919], ["Mg", 0.3358, 0.3706, 0.7985], ["Si", 0.3192, 0.8325, 0.733], ["O", 0.8567, 0.6168, 0.7842], ["O", 0.6344, 0.3623, 0.7533], ["O", 0.053, 0.7755, 0.894], ["O", 0.8385, 0.1372, 0.8278], ["O", 0.5343, 0.5041, 0.9642], ["Mg", 0.6499, 0.537, 0.7728], ["Si", 0.3329, 0.4356, 0.6646], ["O", 0.4858, 0.19, 0.7028], ["O", 0.1789, 0.6745, 0.8056], ["Mg", 0.4321, 0.6689, 0.7805], ["O", 0.6213, 0.692, 0.7587], ["Mg", 0.3489, 0.0091, 0.6726], ["O", 0.0256, 0.5091, 0.9647], ["O", 0.3131, 0.1492, 0.642], ["O", 0.8428, 0.6596, 0.6416], ["O", 0.2533, 0.9747, 0.8545], ["O", 0.8159, 0.8214, 0.8161], ["O", 0.5028, 0.0224, 0.6438], ["O", 0.2081, 0.0686, 0.9023], ["O", 0.7494, 0.3728, 0.8243], ["O", 0.821, 0.6732, 0.9656], ["Si", 0.6175, 0.3987, 0.8359], ["Si", 0.6848, 0.6717, 0.9484], ["Mg", 0.5434, 0.4998, 0.8901], ["O", 0.3526, 0.8354, 0.6969], ["Si", 0.3492, 0.1193, 0.832], ["O", 0.2475, 0.301, 0.6905], ["Si", 0.5024, 0.3317, 0.9499], ["O", 0.4798, 0.4785, 0.6435], ["Mg", 0.2316, 0.6329, 0.6791], ["O", 0.4184, 0.9858, 0.7494], ["O", 0.1709, 0.3669, 0.9629], ["O", 0.8287, 0.1686, 0.6384], ["O", 0.6693, 0.3468, 0.6417], ["O", 0.5359, 0.8486, 0.9146], ["O", 0.1335, 0.8101, 0.6418], ["O", 0.6534, 0.3405, 0.9637], ["O", 0.6887, 0.8769, 0.6427], ["Mg", 0.0325, 0.0245, 0.8206], ["O", 0.8329, 0.1968, 0.9618], ["O", 0.2424, 0.1724, 0.8174], ["Mg", 0.3476, 0.8418, 0.8266], ["O", 0.3135, 0.6503, 0.9654], ["O", 0.4257, 0.5874, 0.8881], ["O", 0.1965, 0.3617, 0.641], ["O", 0.9728, 0.5043, 0.7453], ["Mg", 0.9208, 0.5736, 0.8723], ["Si", 0.9906, 0.6605, 0.6557], ["Si", 0.1705, 0.5113, 0.95], ["O", 0.5125, 0.9822, 0.964], ["Si", 0.7183, 0.836, 0.7365], ["O", 0.5449, 0.4429, 0.8084], ["N", 0.7732, 0.3303, 0.7048], ["O", 0.7684, 0.1907, 0.7743], ["Si", 0.1187, 0.9386, 0.8786], ["N", 0.0171, 0.2218, 0.7346], ["O", 0.6918, 0.6601, 0.9146], ["Mg", 0.1366, 0.1029, 0.6636], ["O", 0.3822, 0.5721, 0.6857], ["O", 0.9925, 0.9549, 0.8627], ["O", 0.3476, 0.4611, 0.7586], ["Si", 0.8306, 0.0396, 0.659], ["O", 0.393, 0.0366, 0.8069], ["O", 0.0016, 0.5268, 0.6399], ["Mg", 0.8542, 0.3073, 0.8521], ["O", 0.3369, 0.927, 0.92], ["Mg", 0.0281, 0.8387, 0.7148], ["Mg", 0.1607, 0.7408, 0.9239], ["Si", 0.5045, 0.7634, 0.8823], ["O", 0.5018, 0.3387, 0.9155], ["O", 0.5945, 0.467, 0.7049], ["O", 0.64, 0.7606, 0.7052], ["Si", 0.017, 0.0757, 0.7508], ["O", 0.7179, 0.0374, 0.6849], ["O", 0.9578, 0.9964, 0.6397], ["O", 0.9396, 0.6958, 0.8403], ["Mg", 0.0621, 0.6744, 0.7716], ["O", 0.1805, 0.0019, 0.6928], ["O", 0.5184, 0.8548, 0.8042], ["Si", 0.9459, 0.4781, 0.7094], ["O", 0.1494, 0.8348, 0.9638], ["N", 0.4826, 0.2473, 0.8527], ["O", 0.3382, 0.6882, 0.6414], ["Mg", 0.4854, 0.5694, 0.7234], ["O", 0.5937, 0.1267, 0.9133], ["O", 0.6723, 0.9541, 0.746], ["O", 0.0683, 0.877, 0.7962], ["O", 0.6594, 0.7944, 0.9647], ["O", 0.3135, 0.6894, 0.7472], ["O", 0.1611, 0.8187, 0.7418], ["Mg", 0.8102, 0.3964, 0.7796], ["Mg", 0.6794, 0.1959, 0.6669], ["Mg", 0.5407, 0.8282, 0.6783], ["O", 0.1863, 0.1111, 0.7527], ["Mg", 0.2361, 0.0166, 0.9403], ["O", 0.9686, 0.098, 0.7855], ["Mg", 0.6634, 0.5035, 0.6647], ["Mg", 0.7787, 0.2821, 0.9272], ["Si", 0.9033, 0.207, 0.795], ["Mg", 0.8011, 0.7615, 0.8609], ["Mg", 0.1481, 0.4496, 0.7511]]}, "structure_after_r2scan": {"lattice_angstrom": [[9.228, 5.328, 0.0], [-9.228, 5.328, 0.0], [0.0, 0.0, 45.292]], "sites_fractional": [["Si", 0.0001, 0.5031, 0.6034], ["Si", 0.1623, 0.8299, 0.6046], ["Si", 0.9904, 0.9986, 0.6033], ["Si", 0.1709, 0.3388, 0.6044], ["Si", 0.3342, 0.6723, 0.606], ["Si", 0.3282, 0.1612, 0.6062], ["Si", 0.4937, 0.4943, 0.6053], ["Si", 0.6676, 0.8405, 0.6059], ["Si", 0.5003, 0.0039, 0.607], ["Si", 0.6657, 0.3347, 0.6058], ["Si", 0.8332, 0.6657, 0.6045], ["Si", 0.832, 0.1691, 0.6024], ["C", 0.1668, 0.6678, 0.5903], ["C", 0.3305, 0.997, 0.5919], ["C", 0.1632, 0.1666, 0.5917], ["C", 0.3351, 0.5043, 0.591], ["C", 0.5012, 0.8373, 0.592], ["C", 0.4964, 0.3307, 0.5918], ["C", 0.6642, 0.6666, 0.5939], ["C", 0.8294, 0.0012, 0.5891], ["C", 0.6651, 0.1693, 0.591], ["C", 0.8315, 0.5003, 0.5904], ["C", 0.9973, 0.8338, 0.5911], ["C", 0.0021, 0.3364, 0.5914], ["Si", 0.1673, 0.6673, 0.5493], ["Si", 0.3329, 0.999, 0.55], ["Si", 0.1662, 0.1667, 0.5498], ["Si", 0.334, 0.501, 0.5495], ["Si", 0.5004, 0.8345, 0.5502], ["Si", 0.4991, 0.3324, 0.5499], ["Si", 0.6658, 0.6664, 0.5502], ["Si", 0.8321, 0.9999, 0.5486], ["Si", 0.6656, 0.1668, 0.5496], ["Si", 0.8327, 0.4998, 0.5492], ["Si", 0.9997, 0.8332, 0.5493], ["Si", 0.0008, 0.3341, 0.5494], ["C", 0.1667, 0.5, 0.5357], ["C", 0.3333, 0.8333, 0.5357], ["C", 0.1667, 1.0, 0.5357], ["C", 0.3333, 0.3333, 0.5357], ["C", 0.5, 0.6667, 0.5357], ["C", 0.5, 0.1667, 0.5357], ["C", 0.6667, 0.5, 0.5357], ["C", 0.8333, 0.8333, 0.5357], ["C", 0.6667, 1.0, 0.5357], ["C", 0.8333, 0.3333, 0.5357], ["C", 0.0, 0.6667, 0.5357], ["C", 0.0, 0.1667, 0.5357], ["Si", 0.1667, 0.5, 0.4939], ["Si", 0.3333, 0.8333, 0.4939], ["Si", 0.1667, 1.0, 0.4939], ["Si", 0.3333, 0.3333, 0.4939], ["Si", 0.5, 0.6667, 0.4939], ["Si", 0.5, 0.1667, 0.4939], ["Si", 0.6667, 0.5, 0.4939], ["Si", 0.8333, 0.8333, 0.4939], ["Si", 0.6667, 1.0, 0.4939], ["Si", 0.8333, 0.3333, 0.4939], ["Si", 0.0, 0.6667, 0.4939], ["Si", 0.0, 0.1667, 0.4939], ["C", 0.1667, 0.6667, 0.4799], ["C", 0.3333, 0.0, 0.4799], ["C", 0.1667, 0.1667, 0.4799], ["C", 0.3333, 0.5, 0.4799], ["C", 0.5, 0.8333, 0.4799], ["C", 0.5, 0.3333, 0.4799], ["C", 0.6667, 0.6667, 0.4799], ["C", 0.8333, 0.0, 0.4799], ["C", 0.6667, 0.1667, 0.4799], ["C", 0.8333, 0.5, 0.4799], ["C", 0.0, 0.8333, 0.4799], ["C", 0.0, 0.3333, 0.4799], ["Si", 0.1667, 0.6667, 0.4383], ["Si", 0.3333, 0.0, 0.4383], ["Si", 0.1667, 0.1667, 0.4383], ["Si", 0.3333, 0.5, 0.4383], ["Si", 0.5, 0.8333, 0.4383], ["Si", 0.5, 0.3333, 0.4383], ["Si", 0.6667, 0.6667, 0.4383], ["Si", 0.8333, 0.0, 0.4383], ["Si", 0.6667, 0.1667, 0.4383], ["Si", 0.8333, 0.5, 0.4383], ["Si", 0.0, 0.8333, 0.4383], ["Si", 0.0, 0.3333, 0.4383], ["C", 1.0, 0.5, 0.4245], ["C", 0.1667, 0.8333, 0.4245], ["C", 0.0, 0.0, 0.4245], ["C", 0.1667, 0.3333, 0.4245], ["C", 0.3333, 0.6667, 0.4245], ["C", 0.3333, 0.1667, 0.4245], ["C", 0.5, 0.5, 0.4245], ["C", 0.6667, 0.8333, 0.4245], ["C", 0.5, 1.0, 0.4245], ["C", 0.6667, 0.3333, 0.4245], ["C", 0.8333, 0.6667, 0.4245], ["C", 0.8333, 0.1667, 0.4245], ["Si", 1.0, 0.5, 0.3827], ["Si", 0.1667, 0.8333, 0.3827], ["Si", 0.0, 0.0, 0.3827], ["Si", 0.1667, 0.3333, 0.3827], ["Si", 0.3333, 0.6667, 0.3827], ["Si", 0.3333, 0.1667, 0.3827], ["Si", 0.5, 0.5, 0.3827], ["Si", 0.6667, 0.8333, 0.3827], ["Si", 0.5, 1.0, 0.3827], ["Si", 0.6667, 0.3333, 0.3827], ["Si", 0.8333, 0.6667, 0.3827], ["Si", 0.8333, 0.1667, 0.3827], ["C", 0.1667, 0.6667, 0.3688], ["C", 0.3333, 0.0, 0.3688], ["C", 0.1667, 0.1667, 0.3688], ["C", 0.3333, 0.5, 0.3688], ["C", 0.5, 0.8333, 0.3688], ["C", 0.5, 0.3333, 0.3688], ["C", 0.6667, 0.6667, 0.3688], ["C", 0.8333, 0.0, 0.3688], ["C", 0.6667, 0.1667, 0.3688], ["C", 0.8333, 0.5, 0.3688], ["C", 0.0, 0.8333, 0.3688], ["C", 0.0, 0.3333, 0.3688], ["H", 0.1667, 0.6667, 0.3451], ["H", 0.3333, 0.0, 0.3451], ["H", 0.1667, 0.1667, 0.3451], ["H", 0.3333, 0.5, 0.3451], ["H", 0.5, 0.8333, 0.3451], ["H", 0.5, 0.3333, 0.3451], ["H", 0.6667, 0.6667, 0.3451], ["H", 0.8333, 0.0, 0.3451], ["H", 0.6667, 0.1667, 0.3451], ["H", 0.8333, 0.5, 0.3451], ["H", 0.0, 0.8333, 0.3451], ["H", 0.0, 0.3333, 0.3451], ["Si", 0.0052, 0.5007, 1.0], ["Si", 0.1658, 0.832, 0.999], ["Si", 0.999, 0.9986, 0.007], ["Si", 0.1666, 0.335, 0.9992], ["Si", 0.333, 0.6644, 0.0004], ["Si", 0.3394, 0.1672, 0.9998], ["Si", 0.5042, 0.4988, 0.002], ["Si", 0.6643, 0.8249, 0.9998], ["Si", 0.5036, 0.9951, 0.9987], ["Si", 0.6672, 0.3311, 0.0], ["Si", 0.8334, 0.6652, 0.0015], ["Si", 0.8338, 0.1731, 0.9962], ["C", 0.1681, 0.668, 0.0143], ["C", 0.3351, 0.9975, 0.0129], ["C", 0.1678, 0.1669, 0.0127], ["C", 0.3358, 0.4977, 0.0137], ["C", 0.5011, 0.8291, 0.0137], ["C", 0.5028, 0.3334, 0.0151], ["C", 0.6678, 0.6643, 0.0156], ["C", 0.831, 0.9999, 0.0115], ["C", 0.6667, 0.1651, 0.0132], ["C", 0.8363, 0.4987, 0.013], ["C", 0.9999, 0.8324, 0.0147], ["C", 0.0011, 0.3324, 0.0138], ["Si", 0.1673, 0.6673, 0.0555], ["Si", 0.3344, 0.9993, 0.0548], ["Si", 0.1671, 0.1673, 0.0559], ["Si", 0.3336, 0.4997, 0.0555], ["Si", 0.4997, 0.8321, 0.0553], ["Si", 0.5009, 0.3331, 0.056], ["Si", 0.666, 0.6657, 0.0564], ["Si", 0.8322, 0.0004, 0.0554], ["Si", 0.6667, 0.1667, 0.0548], ["Si", 0.8337, 0.4991, 0.0553], ["Si", 0.0001, 0.8327, 0.0565], ["Si", 0.9998, 0.3333, 0.0551], ["C", 0.1667, 0.5, 0.0694], ["C", 0.3333, 0.8333, 0.0694], ["C", 0.1667, 1.0, 0.0694], ["C", 0.3333, 0.3333, 0.0694], ["C", 0.5, 0.6667, 0.0694], ["C", 0.5, 0.1667, 0.0694], ["C", 0.6667, 0.5, 0.0694], ["C", 0.8333, 0.8333, 0.0694], ["C", 0.6667, 1.0, 0.0694], ["C", 0.8333, 0.3333, 0.0694], ["C", 0.0, 0.6667, 0.0694], ["C", 0.0, 0.1667, 0.0694], ["Si", 0.1667, 0.5, 0.1112], ["Si", 0.3333, 0.8333, 0.1112], ["Si", 0.1667, 1.0, 0.1112], ["Si", 0.3333, 0.3333, 0.1112], ["Si", 0.5, 0.6667, 0.1112], ["Si", 0.5, 0.1667, 0.1112], ["Si", 0.6667, 0.5, 0.1112], ["Si", 0.8333, 0.8333, 0.1112], ["Si", 0.6667, 1.0, 0.1112], ["Si", 0.8333, 0.3333, 0.1112], ["Si", 0.0, 0.6667, 0.1112], ["Si", 0.0, 0.1667, 0.1112], ["C", 0.1667, 0.6667, 0.1251], ["C", 0.3333, 0.0, 0.1251], ["C", 0.1667, 0.1667, 0.1251], ["C", 0.3333, 0.5, 0.1251], ["C", 0.5, 0.8333, 0.1251], ["C", 0.5, 0.3333, 0.1251], ["C", 0.6667, 0.6667, 0.1251], ["C", 0.8333, 0.0, 0.1251], ["C", 0.6667, 0.1667, 0.1251], ["C", 0.8333, 0.5, 0.1251], ["C", 0.0, 0.8333, 0.1251], ["C", 0.0, 0.3333, 0.1251], ["Si", 0.1667, 0.6667, 0.1668], ["Si", 0.3333, 0.0, 0.1668], ["Si", 0.1667, 0.1667, 0.1668], ["Si", 0.3333, 0.5, 0.1668], ["Si", 0.5, 0.8333, 0.1668], ["Si", 0.5, 0.3333, 0.1668], ["Si", 0.6667, 0.6667, 0.1668], ["Si", 0.8333, 0.0, 0.1668], ["Si", 0.6667, 0.1667, 0.1668], ["Si", 0.8333, 0.5, 0.1668], ["Si", 0.0, 0.8333, 0.1668], ["Si", 0.0, 0.3333, 0.1668], ["C", 1.0, 0.5, 0.1806], ["C", 0.1667, 0.8333, 0.1806], ["C", 0.0, 0.0, 0.1806], ["C", 0.1667, 0.3333, 0.1806], ["C", 0.3333, 0.6667, 0.1806], ["C", 0.3333, 0.1667, 0.1806], ["C", 0.5, 0.5, 0.1806], ["C", 0.6667, 0.8333, 0.1806], ["C", 0.5, 1.0, 0.1806], ["C", 0.6667, 0.3333, 0.1806], ["C", 0.8333, 0.6667, 0.1806], ["C", 0.8333, 0.1667, 0.1806], ["Si", 1.0, 0.5, 0.2224], ["Si", 0.1667, 0.8333, 0.2224], ["Si", 0.0, 0.0, 0.2224], ["Si", 0.1667, 0.3333, 0.2224], ["Si", 0.3333, 0.6667, 0.2224], ["Si", 0.3333, 0.1667, 0.2224], ["Si", 0.5, 0.5, 0.2224], ["Si", 0.6667, 0.8333, 0.2224], ["Si", 0.5, 1.0, 0.2224], ["Si", 0.6667, 0.3333, 0.2224], ["Si", 0.8333, 0.6667, 0.2224], ["Si", 0.8333, 0.1667, 0.2224], ["C", 0.1667, 0.6667, 0.2363], ["C", 0.3333, 0.0, 0.2363], ["C", 0.1667, 0.1667, 0.2363], ["C", 0.3333, 0.5, 0.2363], ["C", 0.5, 0.8333, 0.2363], ["C", 0.5, 0.3333, 0.2363], ["C", 0.6667, 0.6667, 0.2363], ["C", 0.8333, 0.0, 0.2363], ["C", 0.6667, 0.1667, 0.2363], ["C", 0.8333, 0.5, 0.2363], ["C", 0.0, 0.8333, 0.2363], ["C", 0.0, 0.3333, 0.2363], ["H", 0.1667, 0.6667, 0.2599], ["H", 0.3333, 0.0, 0.2599], ["H", 0.1667, 0.1667, 0.2599], ["H", 0.3333, 0.5, 0.2599], ["H", 0.5, 0.8333, 0.2599], ["H", 0.5, 0.3333, 0.2599], ["H", 0.6667, 0.6667, 0.2599], ["H", 0.8333, 0.0, 0.2599], ["H", 0.6667, 0.1667, 0.2599], ["H", 0.8333, 0.5, 0.2599], ["H", 0.0, 0.8333, 0.2599], ["H", 0.0, 0.3333, 0.2599], ["N", 0.0847, 0.4311, 0.6958], ["Mg", 0.2644, 0.9819, 0.7724], ["N", 0.0276, 0.3631, 0.795], ["O", 0.3844, 0.757, 0.8648], ["N", 0.9126, 0.896, 0.7357], ["N", 0.3537, 0.188, 0.9632], ["O", 0.6915, 0.518, 0.8602], ["Mg", 0.576, 0.9997, 0.7766], ["Si", 0.4974, 0.9517, 0.9275], ["O", 0.1665, 0.5373, 0.9156], ["Mg", 0.4464, 0.158, 0.8912], ["O", 0.6612, 0.8018, 0.8641], ["Mg", 0.7035, 0.8909, 0.825], ["O", 0.9858, 0.1348, 0.6783], ["Si", 0.6288, 0.3244, 0.7174], ["O", 0.2775, 0.468, 0.8299], ["Si", 0.1416, 0.4874, 0.8191], ["O", 0.8444, 0.3638, 0.8903], ["Mg", 0.786, 0.1312, 0.7273], ["Mg", 0.312, 0.1604, 0.7157], ["Si", 0.9232, 0.7284, 0.8075], ["O", 0.0619, 0.4782, 0.851], ["Si", 0.0781, 0.2736, 0.7003], ["Mg", 0.2488, 0.5365, 0.8734], ["N", 0.9891, 0.6321, 0.6919], ["Mg", 0.3425, 0.3611, 0.803], ["Si", 0.34, 0.83, 0.7312], ["O", 0.8631, 0.5982, 0.7829], ["O", 0.6382, 0.3447, 0.7531], ["O", 0.0576, 0.7605, 0.8928], ["O", 0.8363, 0.1143, 0.8275], ["O", 0.5354, 0.5005, 0.9638], ["Mg", 0.6542, 0.5201, 0.7723], ["Si", 0.3333, 0.4272, 0.6643], ["O", 0.4962, 0.1789, 0.7006], ["O", 0.2045, 0.6468, 0.8028], ["Mg", 0.4486, 0.6678, 0.777], ["O", 0.63, 0.6756, 0.7567], ["Mg", 0.3523, 0.9981, 0.6712], ["O", 0.0305, 0.5071, 0.9639], ["O", 0.3112, 0.1428, 0.6415], ["O", 0.8456, 0.6552, 0.6419], ["O", 0.2604, 0.9514, 0.8519], ["O", 0.8284, 0.8075, 0.8147], ["O", 0.5062, 0.0206, 0.6427], ["O", 0.2272, 0.054, 0.9002], ["O", 0.7546, 0.3583, 0.8232], ["O", 0.8232, 0.671, 0.9658], ["Si", 0.625, 0.3856, 0.8354], ["Si", 0.6876, 0.6685, 0.9484], ["Mg", 0.5599, 0.5023, 0.89], ["O", 0.3636, 0.8338, 0.6947], ["Si", 0.3611, 0.0982, 0.8303], ["O", 0.251, 0.2914, 0.6897], ["Si", 0.503, 0.3272, 0.9494], ["O", 0.4808, 0.4729, 0.6431], ["Mg", 0.2364, 0.6268, 0.6796], ["O", 0.4359, 0.9841, 0.7475], ["O", 0.1704, 0.3572, 0.963], ["O", 0.8306, 0.1631, 0.6384], ["O", 0.6706, 0.3433, 0.6416], ["O", 0.5546, 0.851, 0.9133], ["O", 0.1338, 0.8054, 0.6413], ["O", 0.6528, 0.3362, 0.9635], ["O", 0.6896, 0.8722, 0.6421], ["Mg", 0.0448, 0.0052, 0.8187], ["O", 0.8338, 0.1908, 0.9616], ["O", 0.255, 0.1485, 0.8143], ["Mg", 0.3585, 0.8223, 0.8259], ["O", 0.3134, 0.6416, 0.9647], ["O", 0.4339, 0.5793, 0.8913], ["O", 0.1983, 0.3569, 0.6406], ["O", 0.9875, 0.4908, 0.7451], ["Mg", 0.9363, 0.5541, 0.8702], ["Si", 0.994, 0.655, 0.6559], ["Si", 0.1722, 0.5005, 0.9491], ["O", 0.5179, 0.9744, 0.9641], ["Si", 0.7288, 0.8223, 0.7352], ["O", 0.5534, 0.4344, 0.8087], ["N", 0.7806, 0.3245, 0.7043], ["O", 0.7763, 0.1746, 0.7736], ["Si", 0.1322, 0.9225, 0.8769], ["N", 0.0243, 0.21, 0.7342], ["O", 0.7033, 0.6591, 0.9149], ["Mg", 0.135, 0.087, 0.6638], ["O", 0.3864, 0.5645, 0.6853], ["O", 0.008, 0.9436, 0.8612], ["O", 0.3471, 0.4557, 0.7638], ["Si", 0.8316, 0.0332, 0.6589], ["O", 0.4075, 0.0166, 0.8055], ["O", 0.0013, 0.5218, 0.6393], ["Mg", 0.8496, 0.2855, 0.8513], ["O", 0.329, 0.8884, 0.9225], ["Mg", 0.0423, 0.8281, 0.7155], ["Mg", 0.1455, 0.7152, 0.9249], ["Si", 0.514, 0.7519, 0.8827], ["O", 0.5063, 0.3381, 0.9151], ["O", 0.5916, 0.4509, 0.7054], ["O", 0.6517, 0.7491, 0.7035], ["Si", 0.0248, 0.0629, 0.7499], ["O", 0.7189, 0.0292, 0.6848], ["O", 0.9575, 0.9889, 0.6391], ["O", 0.9479, 0.6784, 0.8389], ["Mg", 0.0763, 0.6626, 0.7717], ["O", 0.187, 0.9903, 0.6921], ["O", 0.5283, 0.8364, 0.8034], ["Si", 0.9547, 0.468, 0.7091], ["O", 0.1411, 0.8296, 0.9641], ["N", 0.4904, 0.2301, 0.8507], ["O", 0.3372, 0.6814, 0.6411], ["Mg", 0.4869, 0.5631, 0.7231], ["O", 0.579, 0.1137, 0.9144], ["O", 0.68, 0.9378, 0.7452], ["O", 0.0789, 0.8528, 0.7943], ["O", 0.6609, 0.7908, 0.9644], ["O", 0.3512, 0.6915, 0.7421], ["O", 0.1791, 0.8044, 0.7412], ["Mg", 0.8173, 0.3803, 0.7793], ["Mg", 0.6762, 0.1883, 0.6672], ["Mg", 0.5465, 0.8188, 0.6787], ["O", 0.1932, 0.096, 0.7509], ["Mg", 0.2456, 0.0033, 0.9391], ["O", 0.9769, 0.0826, 0.7849], ["Mg", 0.6655, 0.4989, 0.6655], ["Mg", 0.7736, 0.2627, 0.9262], ["Si", 0.9063, 0.1858, 0.7952], ["Mg", 0.817, 0.7473, 0.86], ["Mg", 0.1453, 0.4231, 0.7541]]}, "definitions": "The barrier for holes is the channel's valence edge less the insulator's, and that for electrons is the insulator's conduction edge less the channel's. By our own rule, the glass's valence edge passes over one filled level for every 20 anions, which in oxides usually puts it 0.2 to 0.7 eV under the highest, and with nitrogen can put it further. Its conduction edge passes over up to as many empty levels that are spread over fewer than ten atoms.", "run_times": ["r²SCAN and HSE06 on the channel's crystal (8 atoms): 8 s on 16 vCPUs (Intel Xeon).", "melt, quench and vibrations of the glass with PET-MAD, 6 runs (128 atoms): 2,172 to 3,231 s each on 4 vCPUs (AMD EPYC).", "r²SCAN relaxation of the glass in the DFT code, 6 runs (128 atoms): 153 to 487 s each on 16 vCPUs (AMD EPYC, Intel Xeon).", "levels of the glass in the DFT code, once with HSE06 and twice with dielectric-dependent PBE0, 6 runs (128 atoms): 272 to 556 s each on 16 vCPUs (AMD EPYC).", "melt and quench of the insulator on the channel with PET-MAD, 10 runs (296 atoms): 1,374 to 2,069 s each on 16 vCPUs (AMD EPYC).", "r²SCAN relaxation of the stack in the DFT code, 10 runs (392 atoms): 215 to 770 s each on 16 vCPUs (AMD EPYC, Intel Xeon)."]}